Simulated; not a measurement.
{"formula": "Sr2GaTeSe5", "space_group": "Cmc2_1", "property": "orbital make-up of the electronic states", "method": {"name": "r²SCAN+rVV10, with Löwdin's projections of the states", "program": "our DFT code", "known_error": "In our tests on 61 crystals, our DFT code and VASP agreed within 0.05 eV on a centre and 1 point on a share nine times in ten, but another choice of orbitals often changes a share by 10 to 60% of itself, and typically moves a centre by 0.1 eV, or by 0.3 for an early metal's d and 0.7 for a metal's p."}, "notes": ["Our DFT code projects the states on free atoms' orbitals, made orthogonal by Löwdin's method, and our own script averages over energy, so counts and shares are approximate.", "A shell's centre is the mean energy of the middle 80% of its filled states, over all its element's atoms, and its marks are the means around their 10% and 90% points. Its count includes its share of the bonds, so a formally empty shell has one too.", "Energies are from the Fermi level, and states are counted down to −17 eV. A shell may have gaps between its marks, so its centre is a mean and needn't be a level. Weight in a distant band can pull a mark far out, and the centre too.", "Densities of states are of both spins, and are converged to about 5%, except beside narrow peaks and in dips. Those at the Fermi level are averaged over about 0.1 eV, so beside a steep edge they take in its tail.", "The rest of the states lies in shells that aren't named, such as most elements' outer s, or in no orbital, as between the atoms. Most metals' empty p shells aren't projected on, so their neighbours' counts and shares take in part of that weight.", "The empty d shell of Sr is projected on for the shares, and not for the counts.", "The d shell of Sr is wide enough to take in part of the neighbours' states, so its weight at the Fermi level can be too high.", "These states are calculated without spin–orbit coupling, which would split Se 4p and Te 5p."], "values": {"filled_shells": {"Ga 4s": {"electrons_per_atom": 1.1, "centre_eV": -8.01, "lower_mark_eV": -14.0, "upper_mark_eV": -5.3}, "Ga 4p": {"electrons_per_atom": 1.8, "centre_eV": null, "lower_mark_eV": null, "upper_mark_eV": -2.8}, "Te 5s": {"electrons_per_atom": 1.9, "centre_eV": -12.18, "lower_mark_eV": -15.5, "upper_mark_eV": -4.7}, "Te 5p": {"electrons_per_atom": 3.4, "centre_eV": null, "lower_mark_eV": null, "upper_mark_eV": -1.2}, "Se 4p": {"electrons_per_atom": 4.8, "centre_eV": -3.26, "lower_mark_eV": -5.9, "upper_mark_eV": -1.9}}, "states_at_the_fermi_level_per_eV_per_atom": 0.074, "mean_states_per_eV_per_atom_in_ranges_from_the_fermi_level": {"−1.5 to 0 eV": 0.078, "−0.3 to 0 eV": 0.063, "0 to 0.3 eV": 0.1, "0 to 1.5 eV": 0.35}, "shares_at_the_fermi_level_percent": {"Te 5p": 35, "Se 4p": 34, "Ga 4s": 7, "Ga 4p": 6, "Sr 4d": 6, "Te 5s": 1, "the rest": 12}, "states_at_the_fermi_level_per_eV_per_atom_of_its_element": {"Sr 4d": 0.02, "Ga 4s": 0.045, "Ga 4p": 0.042, "Te 5s": 0.005, "Te 5p": 0.23, "Se 4p": 0.046}}, "structure": {"cell": {"a": 4.361, "b": 17.752, "c": 12.653}, "sites": [["Sr", "4a", 0, 0.107, 0], ["Sr", "4a", 0, 0.1302, 0.3586], ["Ga", "4a", 0, 0.4395, 0.2701], ["Te", "4a", 0, 0.2104, 0.6477], ["Se", "4a", 0, 0.0359, 0.6697], ["Se", "4a", 0, 0.2867, 0.0301], ["Se", "4a", 0, 0.3147, 0.3435], ["Se", "4a", 0, 0.3557, 0.6785], ["Se", "4a", 0, 0.4856, 0.926]], "relaxed_in": "r²SCAN+rVV10", "starting_structure": "a calculated one from the Alexandria database"}, "ground_state": {"method": "r²SCAN+rVV10", "program": "our DFT code", "energy_above_hull_meV_per_atom": 92, "magnetic_order": "none"}, "notes_on_the_results": {"notes": ["Part of Ga 4p lies far down, among the s bands, which pull its lower mark down to −13.6 eV, and can pull its centre too, which comes out at −6.66 eV, so neither is given as a value.", "Part of Te 5p lies far down, among the s bands, which pull its lower mark down to −9.9 eV, and can pull its centre too, which comes out at −4.92 eV, so neither is given as a value.", "Within 1.5 eV of the Fermi level the density of states, per eV and atom and averaged over about 0.1 eV, is highest (0.69) at +1.00 eV. Unaveraged, it is under 0.002, as in a gap or a very light band, from about −1.42 to −1.17 eV."]}, "run_times": {"this_property": ["Our DFT code, r²SCAN+rVV10 single point with density of states, 2 runs (18 atoms, 243 k-points, 1,536-point k-mesh for the density of states): 3.7 to 4.0 min each on 16 vCPUs (AMD EPYC).", "Of these, the runs added for the analysis of the shells (methods run: r²SCAN+rVV10) used 59 vCPU-minutes.", "Of these, the runs added for the analysis of the Fermi level (methods run: r²SCAN+rVV10) used 63 vCPU-minutes.", "A calculation may also rest on runs that weren't added for it."]}}